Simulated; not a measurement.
{"formula": "Sb2OS2", "space_group": "P4/nmm", "property": "relaxed structure and formation energy", "method": {"name": "r²SCAN+rVV10", "program": "our DFT code", "known_error": "On layered crystals in our tests, it missed measured formation enthalpies by 0.08 eV per atom and volumes by 1.9% on average. Its competing phases and elements may have used any of our builds. Put on one zero, their energies agreed within 0.13 meV per atom in nine of ten, but about one magnetic run in fifty ended in another state."}, "notes": ["A learned potential took the relaxation's first steps, and DFT finished it. No distortion of lower symmetry was looked for, except any that an order of spins or orbitals brings, so the crystal may be unstable against one.", "The values with spin–orbit coupling rest on a further run, with no atom moved. All the others leave it out. In our tests on six compounds, our DFT code and VASP differed by 0.01 eV per atom on average in the coupling's effect on the formation energy.", "The hull is built from a list of measured and predicted phases of these elements, in the same method. Most of those were relaxed by a learned potential and then loosely by DFT, which in a few left the potential's cell as it was.", "A label such as Sb1 counts that element's sites, in the structure's order.", "The formation energy is relative to rhombohedral Sb, O₂ molecules and orthorhombic S₈.", "Its two gaps alone don't show whether spin–orbit coupling has inverted the bands.", "With spin–orbit coupling a gap in r²SCAN+rVV10 is usually too narrow, unless the bands are inverted, so it needn't be nearer the real one than the gap without."], "caution": "Some of these results are doubtful; see the notes after them.", "values": {"formation_energy_eV_per_atom": -0.631, "energy_above_hull_meV_per_atom": 69, "cohesive_energy_eV_per_atom": 3.55, "band_gap_eV": 0.32, "gap_is_direct": true, "least_direct_gap_eV": 0.32, "density_g_per_cm3": 5.4, "volume_Å3_per_atom": 19.92, "magnetic_order": "none", "formation_energy_with_spin_orbit_eV_per_atom": -0.618, "band_gap_with_spin_orbit_eV": 0.13, "least_direct_gap_with_spin_orbit_eV": 0.13, "dimensions_of_bonding": 2, "is_polar": false, "nearest_neighbours_Å": {"Sb–O": 2.27, "Sb–S": 2.41}, "neighbours": {"Sb1": "4 O at 2.27 Å and 4 S at 3.01 Å", "Sb2": "5 S (1 at 2.41 and 4 at 2.72 Å) [SbS₅ square pyramid]", "O": "4 Sb at 2.27 Å", "S1": "4 Sb at 2.72 Å", "S2": "5 Sb (1 at 2.41 and 4 at 3.01 Å)"}, "shortest_distances_of_other_pairs_Å": {"Sb–Sb": 3.65}, "lowest_mixture_of_other_formulas": [{"formula": "Sb2S3", "space_group": "Pnma", "share_of_atoms": 0.667, "formation_energy_eV_per_atom": -0.319, "structure_is_from": "the Materials Project"}, {"formula": "Sb2O3", "space_group": "Pccn", "share_of_atoms": 0.333, "formation_energy_eV_per_atom": -1.449, "structure_is_from": "the Materials Project"}], "energy_above_that_mixture_meV_per_atom": 65}, "measured": ["Measured on Sb2S2O (kermesite, P-1): density 4.68 g/cm³.", "Measured on Sb2S2O (kermesite, P-1): density 4.7 g/cm³.", "Measured on Sb2S2O (kermesite, P-1): density 4.6 g/cm³ (specific gravity of natural mineral).", "Measured on Sb2S2O (P-1): volume 22.01 Å³/atom (diffraction).", "Measured on Sb2S2O (P-1): volume 21.36 Å³/atom (diffraction)."], "structure": {"origin_choice": 2, "cell": {"a": 3.836, "c": 13.536}, "sites": [["Sb", "2c", 0.25, 0.25, 0.09], ["Sb", "2c", 0.25, 0.25, 0.6355], ["O", "2a", 0.75, 0.25, 0], ["S", "2c", 0.25, 0.25, 0.3837], ["S", "2c", 0.25, 0.25, 0.8133]], "relaxed_in": "r²SCAN+rVV10", "before_relaxation": {"source": "a guess, made by putting other elements into another crystal's structure, and relaxing or resizing it with learned potentials", "space_group": "P4/nmm", "origin_choice": 2, "cell": {"a": 3.853, "c": 13.921}, "sites": [["Sb", "2c", 0.25, 0.25, 0.0874], ["Sb", "2c", 0.25, 0.25, 0.6423], ["O", "2a", 0.75, 0.25, 0], ["S", "2c", 0.25, 0.25, 0.3792], ["S", "2c", 0.25, 0.25, 0.8157]]}}, "notes_on_the_results": {"notes": ["With a gap as narrow as this crystal's, r²SCAN+rVV10 can put the wrong valley lowest, as it does in Ge.", "Through its 4 O and 4 S, Sb1 shares faces with 4 Sb, edges with 4 Sb, and corners with 8 Sb. Through its 5 S, Sb2 shares edges with 4 Sb, and corners with 8 Sb (Sb–S–Sb 116 to 169°).", "The strongest bonds, judged by their lengths, form layers, and the shortest contact between those is Sb–S at 3.41 Å.", "The crystal lies 69 meV per atom above another structure of this formula, a measured one (COD 9009342) in space group P-1. That structure has a formation energy of −0.700 eV per atom and 22.3 Å³ per atom, and is listed with 20 atoms in its primitive cell. On its own mesh of k-points, that structure's gap is 1.6 eV in r²SCAN+rVV10.", "The Sb₂O₃ in the mixture lies 4 meV per atom below its usual form, which is in space group Fd-3m (COD 9007609).", "The relaxed crystal is itself among the listed phases, one built by analogy with a form of Bi₂OS₂.", "No moments survive from a start with parallel spins.", "The band gap is direct, at a point near k = (0.48, 0, 0.43). Here k is in the reciprocal axes of the conventional cell.", "In r²SCAN+rVV10, a gap as narrow as this crystal's is often half the real one, or less."]}, "run_times": {"relaxation_and_ground_state": ["The learned potential PET-MAD, first guess at the structure, which DFT may not use (10 atoms): 12 s on 4 vCPUs (AMD EPYC).", "Our DFT code, r²SCAN+rVV10 single point, 2 runs (10 atoms): 9 s (50 k-points, spin-polarised) and 9 s (64 k-points) on 4 vCPUs (Intel Xeon).", "Our DFT code, r²SCAN+rVV10 relaxation, 2 runs (10 atoms): 10 s (196 k-points, 5 steps) and 12 s (128 k-points, 8 steps) on 16 vCPUs (AMD EPYC).", "Our DFT code, r²SCAN+rVV10 single point with band energies (10 atoms, 128 k-points, bands at 86 k-points): 6 s on 16 vCPUs (AMD EPYC).", "Our DFT code, r²SCAN+rVV10 single point with band energies, 5 runs (10 atoms, 128 k-points): from 9 s (bands at 7 k-points) to 17 s (bands at 32 k-points) on 4 vCPUs (Intel Xeon), summing to 61 s.", "Our DFT code, r²SCAN+rVV10+SOC single point with band energies, 2 runs (10 atoms, 64 k-points): 7 s (bands at 12 k-points) and 74 s (with a search for the band edges over many further k-points) on 16 vCPUs.", "Together these used 35 vCPU-minutes."]}}